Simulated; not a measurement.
{"formula": "BaCuBi", "space_group": "P6_3/mmc", "property": "surface energy and work function", "of": {"face": "(1 0 -1 2)", "termination": "CuBi, with 2 Ba at 0.52 Å beneath it as cut"}, "method": {"name": "r²SCAN+rVV10 on a slab", "program": "dft", "known_error": "In our r²SCAN tests, work functions were 0.2 eV too low on average and up to 0.7 (37 faces of 16 crystals), and five elements' mean surface energies within 21% of measurement; compounds' are untested."}, "notes": ["Those differ slightly, which adds to the error of any difference between the runs, and can by itself fail a check.", "The surface stress is rough: in our test on one face of a metal, it went from 0.8 to 1.9 N/m with the mesh and the thickness.", "The cut breaks 10.2 Ba–Bi (3.61 Å), 10.2 Ba–Cu (3.61 Å) and 3.4 Cu–Bi (2.71 Å) bonds per nm², for the two new faces together.", "The slab is bare and stoichiometric. A learned potential (PET-OMat) chose its cut and starting positions, from which r²SCAN+rVV10 relaxed it. A reconstruction may have been missed, and no other thickness was tried.", "The values leave out spin–orbit coupling."], "caution": "The crystal's structure or ground state is in some doubt; see the notes after the results.", "values": {"surface_energy_J_per_m2": 0.72, "work_function_eV": 3.21, "tensile_surface_stress_averaged_over_directions_N_per_m": 0.2, "outer_atoms_move_out_from_slab_middle_A": {"Bi": 0.0, "Cu": -0.42}}, "structure": {"cell": {"a": 4.691, "c": 9.524}, "sites": [["Ba", "2a", 0, 0, 0], ["Cu", "2c", "1/3", "2/3", 0.25], ["Bi", "2d", "1/3", "2/3", 0.75]], "relaxed_in": "r²SCAN+rVV10", "starting_structure": "a measured one from the Crystallography Open Database", "slab": {"atoms": 30, "thickness_A": 15.5, "surface_cell": {"a": 4.69, "b": 12.52, "gamma": 90.0}}}, "ground_state": {"method": "r²SCAN+rVV10", "program": "dft", "energy_above_hull_meV_per_atom": 62, "magnetic_order": "none"}, "notes_on_the_results": {"notes": ["The remaining notes are on the crystal's structure and ground state.", "The ground state's bands, in r²SCAN+rVV10, touch or overlap only slightly, and that functional can close a real gap.", "Spin–orbit coupling takes the ground state's density of states at the Fermi level from 0.04 to 0.08 per eV per atom."]}, "run_times": {"this_property": ["The learned potential PET-OMat, first guess at the structure, which DFT may not use (6 atoms): 8 s on 4 vCPUs (Intel Xeon).", "The learned potential PET-OMat, screening and relaxations of candidate slabs, 4 runs (at most 112 atoms): from 21 s (1 face) to 2.9 min (13 faces) on 16 vCPUs, summing to 4.6 min.", "r²SCAN+rVV10 relaxation in a fixed cell, 3 runs (cell with vacuum, 5 steps): from 51 s (24 atoms, 32 k-points) to 52 s (24 atoms, 40 k-points) on 16 vCPUs (AMD EPYC), summing to 2.6 min.", "r²SCAN+rVV10 single point, 3 runs: from 25 s (12 atoms, 588 k-points) to 52 s (24 atoms, 72 k-points, cell with vacuum) on 16 vCPUs (AMD EPYC), summing to 2.1 min.", "r²SCAN+rVV10 single point, 2 runs (6 atoms): 61 s (1,152 k-points) and 2.8 min (1,260 k-points) on 4 vCPUs (AMD EPYC).", "r²SCAN+rVV10 single point (24 atoms, 84 k-points, cell with vacuum): 2.1 min on 16 vCPUs (AMD EPYC).", "r²SCAN+rVV10 single point with band energies (24 atoms, 72 k-points, bands at 18 k-points, cell with vacuum): 64 s on 16 vCPUs (AMD EPYC).", "Together these used 3.6 vCPU-hours.", "These runs were for 3 cuts of its faces together."]}}